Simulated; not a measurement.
{"formula": "Bi2MnTe4", "space_group": "R-3m", "property": "relaxed structure and ground state", "method": {"name": "revPBE+D3", "program": "dft", "in_general": "The crystal is relaxed with density functional theory in a plane-wave PAW code, using revPBE+D3, with spin. That is revPBE, a GGA functional, with the D3(BJ) correction for dispersion forces. DFT starts from a learned potential's guess (PET-MAD or PET-OMat) where that lies near the starting structure, and from the starting structure too where the guess goes far. A few collinear magnetic orders are tried wherever a moment survives, and the relaxation keeps the starting symmetry unless such an order lowers it. All this is at 0 K, for perfectly ordered crystals, without zero-point energy, spin–orbit coupling or a Hubbard U.", "caveats": ["Spin–orbit coupling, which is left out, may narrow or close this gap. In our tests on 266 insulators with bismuth, pooled over methods from PBE and r²SCAN to hybrids and G₀W₀, it took 0.45 eV off the gap in the median, and up to 1.7."]}, "caution": "Some of these results are doubtful; see the notes after them.", "values": {"volume_Å3_per_atom": 29.68, "density_g_per_cm3": 7.86, "formation_energy_eV_per_atom": -0.254, "band_gap_eV": 0.18, "least_direct_gap_eV": 0.44, "magnetic_order": "antiferromagnetic", "net_spin_moment_μB_per_formula_unit": 0.0, "largest_atomic_spin_moment_μB": 4.16}, "structure": {"cell": {"a": 4.247, "c": 39.901}, "sites": [["Bi", "6c", 0, 0, 0.4233], ["Mn", "3a", 0, 0, 0], ["Te", "6c", 0, 0, 0.1345], ["Te", "6c", 0, 0, 0.2964]], "relaxed_in": "revPBE+D3", "starting_structure": "a measured one from the Crystallography Open Database", "before_relaxation": {"space_group": "R-3m", "cell": {"a": 4.334, "c": 40.91}, "sites": [["Bi", "6c", 0, 0, 0.4249], ["Mn", "3a", 0, 0, 0], ["Te", "6c", 0, 0, 0.1333], ["Te", "6c", 0, 0, 0.2944]]}}, "measured": ["Measured at an unlisted temperature: a = 4.334 Å and c = 40.910 Å (Lee et al., CrystEngComm, 2013; COD 7210230). The relaxed volume is 6.3% smaller. In the measured cell, the relaxed fractional coordinates put every atom within 0.09 Å of its measured place."], "notes_on_the_results": {"notes": ["Relaxed Bi₂MnTe₄: space group R-3m, 7 atoms in the primitive cell, 29.68 Å³ per atom, 7.86 g/cm³", "Neighbours: Bi has 6 Te (3 at 3.03 and 3 at 3.24 Å) [BiTe₆ octahedron, angles 82 to 94°]. Mn has 6 Te at 2.86 Å [MnTe₆ octahedron, angles 84 to 96°]. Te1 has 3 Bi at 3.03 Å. Te2 has 3 Mn at 2.86 Å and 3 Bi at 3.24 Å.", "The strongest bonds, judged by their lengths, form layers, and the shortest contact between those is Te–Te at 3.55 Å.", "DFT ends in this structure both from the starting structure and from a learned potential's guess.", "Formation energy: −0.254 eV per atom, from rhombohedral Bi (space group R-3m), antiferromagnetic γ-Mn (space group I4/mmm, not its usual form) and trigonal Te (space group P3_121).", "D3's coefficients for Mn aren't steady in this crystal. As its lengths go from 85% to 102%, their change moves D3's energy by 101 meV per atom, by the program s-dftd3. In our tests of HSE06+D3, crystals in which it moved by over 8 meV per atom typically came out 2% larger in volume than in r²SCAN+rVV10, and others 3% smaller. So this cell and its energy may be false.", "Magnetism: antiferromagnetic, with no net moment. Spins are opposed in 2/3 of the Mn–Mn pairs at 4.25 Å. The spins form alternating (101) layers, 3.7 Å apart. The moments within atomic spheres, whose radii are about 0.4 of each atom's shortest bond and so grow with it, are Mn ±4.16 μB.", "This is the lowest state found from five collinear starts. On the structure relaxed from parallel spins, rougher runs with fewer k-points give the states these energies in meV per Mn, by the share of Mn–Mn pairs that are opposed: this order (2/3 at 4.25 Å, 2/3 at 7.36 Å and 1/3 at 13.58 Å), −27; 2/3 at 4.25 Å, 1/3 at 7.36 Å and 2/3 at 13.58 Å, −26; 2/3 at 4.25 Å, 2/3 at 7.36 Å and 2/3 at 13.58 Å, −19.1; none at 4.25 Å, none at 7.36 Å and all at 13.58 Å, −11.4; parallel, 0. With each relaxed and with the full k-points, this state lies 31 meV per Mn below parallel spins.", "By our own fit to the orders' energies, the Mn–Mn pairs at 4.25 Å favour opposed spins, yet this order has 1/3 of them parallel. So a non-collinear order, which this search leaves out, is likely to be lower.", "Band gap (revPBE+D3): 0.18 eV, indirect. The least direct gap is 0.44 eV. That is in the zone of the magnetic cell, which is twice as large as the crystal's primitive cell and folds its bands. Spin–orbit coupling, which is left out, may narrow or close this gap. In our tests on 266 insulators with bismuth, pooled over methods from PBE and r²SCAN to hybrids and G₀W₀, it took 0.45 eV off the gap in the median, and up to 1.7."], "on_the_method": {"caveats": ["D3's coefficients for Mn aren't steady in this crystal. As its lengths go from 85% to 102%, their change moves D3's energy by 101 meV per atom, by the program s-dftd3. In our tests of HSE06+D3, crystals in which it moved by over 8 meV per atom typically came out 2% larger in volume than in r²SCAN+rVV10, and others 3% smaller. So this cell and its energy may be false.", "D3's coefficients change steeply with this crystal's size, which may have given it a false cell, energy, modulus or magnetic order."]}}, "run_times": {"this_calculation": ["revPBE+D3 single point, 10 runs (spin-polarised): from 5 s (7 atoms, 100 k-points, light settings) to 46 s (14 atoms, 64 k-points, light settings) on 4 vCPUs, summing to 3.0 min.", "revPBE+D3 single point (28 atoms, 32 k-points, spin-polarised, light settings): 16 s on 16 vCPUs (AMD EPYC).", "revPBE+D3 relaxation, 3 runs (7 atoms, spin-polarised): from 38 s (49 k-points, 5 steps) to 3.1 min (100 k-points, 11 steps) on 4 vCPUs (Intel Xeon), summing to 4.8 min.", "revPBE+D3 relaxation, 3 runs (spin-polarised): from 12 s (7 atoms, 196 k-points, 5 steps) to 29 s (14 atoms, 96 k-points, 2 steps) on 16 vCPUs (AMD EPYC), summing to 63 s.", "revPBE+D3 single point with band energies, 2 runs (14 atoms, 96 k-points, spin-polarised): 14 s (bands at 14 k-points) and 34 s (bands at 112 k-points) on 16 vCPUs (AMD EPYC).", "s-dftd3, D3 dispersion energies at several volumes (7 atoms): 1 s on 4 vCPUs (AMD EPYC).", "Together these used 65 vCPU-minutes."]}}